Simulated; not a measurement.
{"formula": "CrTh3N6", "space_group": "Cmc2_1", "property": "effective masses", "method": {"name": "r²SCAN without spin–orbit coupling or phonons, as the bare bands' conductivity masses, averaged over each edge's carriers at 300 K", "program": "The DFT code and BoltzTraP2 26.3.1"}, "notes": ["A carrier's mass is the harmonic mean over directions.", "The distance to the next band is the least at one k-point, among the states within 0.1 eV of the edge.", "In reality an actinide's 5f bands are much changed by spin–orbit coupling and by correlation, which are left out, so the figures for any edge that is made of them are only a rough guide.", "Coordinates of k are in the reciprocal axes of the conventional cell.", "The remaining notes are on the crystal's structure and ground state.", "The gap in r²SCAN is typically 20 to 30% too narrow, by our tests."], "caution": "Some of these results are doubtful; see the notes after them.", "structure": {"cell": {"a": 9.318, "b": 11.832, "c": 5.622}, "sites": [["Cr", "4a", 0, 0.1943, 0], ["Th", "4a", 0, 0.3962, 0.422], ["Th", "8b", 0.1996, 0.1061, 0.4465], ["N", "4a", 0, 0.0578, 0.1104], ["N", "4a", 0, 0.2077, 0.689], ["N", "8b", 0.1449, 0.2563, 0.1438], ["N", "8b", 0.1594, 0.4929, 0.6889]], "relaxed_in": "r²SCAN", "starting_structure": "a calculated one from the Alexandria database"}, "values": {"electron_mass_mₑ": 4.7, "electron_masses_by_direction_mₑ": {"along a": 3.3, "along b": 5.0, "along c": 7.7}, "electron_density_of_states_mass_mₑ": 11, "effective_density_of_conduction_states_at_300_K_per_cm3": 9.1e+20, "conduction_bottom_at": "Γ", "distance_to_the_next_conduction_band_eV": 0.0, "hole_mass_mₑ": 1.9, "hole_masses_by_direction_mₑ": {"along c": 0.81, "along b": 4.0, "along a": 9.2}, "hole_density_of_states_mass_mₑ": 3.6, "effective_density_of_valence_states_at_300_K_per_cm3": 1.7e+20, "valence_top_at": "near k = (0.79, 0, 0)", "distance_to_the_next_valence_band_eV": 0.04}, "ground_state": {"method": "r²SCAN", "program": "dft", "energy_above_hull_meV_per_atom": 0, "magnetic_order": "none"}, "notes_on_the_results": {"notes": ["HSE06 puts the conduction bottom near k = (0.51, 0, 0.4), so the electrons' masses may differ from these.", "With spin–orbit coupling the conduction bottom is at a point near k = (0.33, 0.01, 0.32), so the electrons' masses may differ from these."], "on_the_method": {"known_error": "We have no test on bands as narrow as its electrons', whose masses depend strongly on the functional, and whose real carriers often hop as small polarons."}}, "run_times": {"this_property": ["r²SCAN single point with band energies, 5 runs (20 atoms, 32 k-points): from 7 s (bands at 42 k-points) to 36 s (bands at 320 k-points) on 16 vCPUs (AMD EPYC), summing to 1.7 min.", "r²SCAN single point with band energies, 2 runs (20 atoms, 32 k-points): 8 s (bands at 1 k-point) and 13 s (bands at 16 k-points) on 4 vCPUs (AMD EPYC).", "BoltzTraP2, band interpolation and Boltzmann transport (20 atoms, 8 bands, 518 irreducible k-points): 17 s on 4 vCPUs (AMD EPYC).", "Together these used 30 vCPU-minutes."]}}